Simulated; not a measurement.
{"formula": "RbCuPtSe3", "space_group": "P2_1/m", "property": "plasma frequency and Fermi velocity", "method": {"name": "r²SCAN+rVV10", "program": "The DFT code and BoltzTraP2 26.3.1", "known_error": "In our tests on 28 metals, its plasma frequencies missed the measured ones by 13% in the median and were mostly too high, most of all in the magnets Fe and FeSn, at 1.7 and 2.6 times the measured."}, "notes": ["BoltzTraP2 interpolated the bands from 534 irreducible k-points. The sums over the Fermi surface are at 300 K, without spin–orbit coupling. The plasma frequency is Drude's, unscreened. All electrons are taken to have one mean free path λ, which isn't calculated. Correlations that make electrons heavier are left out.", "The remaining notes are on the crystal's structure and ground state.", "r²SCAN+rVV10 puts Cu's and Ag's filled d levels too high, so such a compound's gap is typically 0.6 to 1.1 eV too narrow, and can close."], "caution": "Some of these results are doubtful; see the notes after them.", "structure": {"cell": {"a": 7.96, "b": 3.892, "c": 10.046, "beta": 111.33}, "sites": [["Rb", "2e", 0.2452, 0.25, 0.1978], ["Cu", "2e", 0.4334, 0.25, 0.9191], ["Pt", "2e", 0.836, 0.25, 0.35], ["Se", "2e", 0.3753, 0.25, 0.6623], ["Se", "2e", 0.7545, 0.25, 0.0812], ["Se", "2e", 0.9483, 0.25, 0.6171]], "relaxed_in": "r²SCAN+rVV10", "starting_structure": "a calculated one from the Open Quantum Materials Database"}, "values": {"plasma_frequency_eV": 1.13, "rms_fermi_velocity_1e5_m_per_s": 2.02, "resistivity_times_mean_free_path_1e-16_ohm_m2": 83.8, "lowest_plasma_frequency_eV": 0.2, "highest_plasma_frequency_eV": 1.82, "resistivity_times_mean_free_path_along_best_axis_1e-16_ohm_m2": 34.8, "resistivity_times_mean_free_path_along_worst_axis_1e-16_ohm_m2": null}, "ground_state": {"method": "r²SCAN+rVV10", "program": "dft", "energy_above_hull_meV_per_atom": 45, "magnetic_order": "none"}, "notes_on_the_results": {"notes": ["The plasma frequency is 1.82 eV along b, 0.71 at 2° from a and 0.20 at 2° from the normal to the ab plane, with a root mean square of 1.13. On their own k-mesh, these sums have 0.29 states per eV and atom at the Fermi level.", "The resistivity times λ is 34.8 × 10⁻¹⁶ Ω m² along b, 155 at 2° from a and 1600 at 2° from the normal to the ab plane, with a harmonic mean of 83.8. A product of over 999 isn't given as a value, since it is only rough, and the k-mesh's noise can make it far too low.", "A plasma frequency under 0.2 eV may be mostly the k-mesh's noise.", "In this method it has few carriers, whose number rests on a slight overlap of the bands, so these figures are only rough."]}, "run_times": {"this_property": ["r²SCAN+rVV10 single point with band energies, 5 runs (12 atoms, 160 k-points): from 23 s (bands at 215 k-points) to 64 s (bands at 320 k-points) on 16 vCPUs (Intel Xeon), summing to 3.1 min.", "BoltzTraP2, band interpolation and Boltzmann transport, 3 runs (12 atoms, 4 bands): from 2 s (74 irreducible k-points) to 3 s (534 irreducible k-points) on 4 vCPUs (Intel Xeon), summing to 7 s.", "Together these used 51 vCPU-minutes."]}}